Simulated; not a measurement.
{"formula": "YH2Br", "space_group": "P-3m1", "property": "electric field gradients and quadrupole couplings", "method": {"name": "r²SCAN+rVV10", "program": "dft", "known_error": "In our tests on 74 crystals, 83 quadrupole couplings of various elements lay typically 10% from the measured ones, and within 25% four times in five, though small ones can be far off."}, "notes": ["The gradients are for atoms at rest. Vzz is the tensor's principal value of largest size. A coupling is the size of eQVzz/h, for the isotope's tabulated quadrupole moment Q (Stone, IAEA, INDC(NDS)-0833, 2021). A site's number counts its element's sites in the structure's order.", "Our tests had no ²H.", "The remaining notes are on the crystal's structure and ground state.", "The gap in r²SCAN+rVV10 is typically 20 to 30% too narrow, by our tests."], "values": {"sites": {"Y": {"Vzz_1e21_V_per_m2": 2.99, "asymmetry": 0.0}, "H1": {"Vzz_1e21_V_per_m2": -0.53, "asymmetry": 0.0, "isotope": "2H", "quadrupole_coupling_size_MHz": 0.037, "highest_NQR_line_MHz": 0.027}, "H2": {"Vzz_1e21_V_per_m2": 0.21, "asymmetry": 0.0, "isotope": "2H", "quadrupole_coupling_size_MHz": 0.015, "highest_NQR_line_MHz": 0.011}, "Br": {"Vzz_1e21_V_per_m2": 4.25, "asymmetry": 0.0, "Vzz_axis": "along c (towards a neighbouring H)", "isotope": "79Br", "quadrupole_coupling_size_MHz": 31.7, "highest_NQR_line_MHz": 15.9}}}, "structure": {"cell": {"a": 3.742, "c": 10.302}, "sites": [["Y", "2d", "1/3", "2/3", 0.1553], ["H", "2c", 0, 0, 0.1365], ["H", "2d", "1/3", "2/3", 0.9401], ["Br", "2d", "1/3", "2/3", 0.6565]], "relaxed_in": "r²SCAN+rVV10", "starting_structure": "a calculated one from the Alexandria database"}, "ground_state": {"method": "r²SCAN+rVV10", "program": "dft", "energy_above_hull_meV_per_atom": 0, "magnetic_order": "none"}, "notes_on_the_results": {"notes": ["By Löwdin's projections, Br's p orbital along the axis of Vzz holds 1.76 electrons, and the two across it 1.78 each on average. These counts move charge from anions to cations, so they compare only between sites with like neighbours, and to about 0.03 electron. In our tests an imbalance of under 0.2 electron followed the gradient poorly."]}, "run_times": {"this_property": ["r²SCAN+rVV10 single point with electric field gradients (8 atoms, 400 k-points): 14 s on 4 vCPUs (Intel Xeon).", "r²SCAN+rVV10 single point (8 atoms, 400 k-points): 8 s on 4 vCPUs (Intel Xeon).", "Together these used 88 vCPU-seconds."]}}